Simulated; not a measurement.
{"material": "P6₃/mmc Ho(10-10) on Cmcm ZrSi₂(021)", "family": "joints between two conductors", "design": {"substrate": "ZrSi2", "film": "Ho", "fit": 1}, "method": "One abrupt interface between two stoichiometric slabs in vacuum, at 0 K, with the film strained to the substrate. Indices are on the axes of each space group's standard setting. Each crystal was relaxed beforehand in r²SCAN+rVV10 in VASP. The learned potential PET-MAD ranked its faces and endings, and with D3 chose the arrangement, and but for magnetic metals and some other magnets set the film's thinning and inner displacements and each slab's far face, which DFT holds as they are. r²SCAN+rVV10 in our DFT code (PAW, 480 eV, dipole correction) relaxed up to 6 Å on each side of the interface, and the same atoms of each slab alone, for up to three pairs of endings. The values are those of the pair with the highest work of separation less the cost of its two cuts, which is the potential's less what the bare slabs gain in DFT.", "check_against_measurements": {"summary": "The works were compared with published values for 30 pairs. The 6 pairs of solid elements, whose values rest on estimated surface energies, were 0.27 J/m² off (root mean square), but the 24 of a metal on a carbide, nitride or boride, mostly measured as liquid drops and then raised by 28% (the median by which the solid metals' calculated surface energies exceed their liquids' measured surface tensions), were 1.3 J/m² too high on average, and their differences hardly beat predicting none (1.15 against 1.26 J/m²). The work functions of 41 faces, nearly all of elements, were 0.31 eV off, and 0.11 eV too low on average. Works between other compounds, and the distance, are unchecked. About a fifth of the library was added after this comparison: most of its magnets, ordered alloys and semimetals, every crystal of over 24 atoms, and those with Pr, Nd or a noble gas.", "properties": {"work of separation": {"bar": "missed, with an error in a change of 1.18 J/m², against a bar of 0.45 and 1.44 for predicting no change", "least_change_taken_as_resolved": "1.45 J/m²"}, "contact potential": {"bar": "missed, with an error in a change of 0.41 eV, against a bar of 0.30 and 0.82 for predicting no change", "least_change_taken_as_resolved": "0.45 eV"}}}, "known_limit": "Where our DFT code holds a lanthanide's 4f shell in the core, it uses pslibrary's PAW files with an added f projector. That projector was set by agreement with VASP, so a repeat in VASP isn't wholly independent.", "warnings": ["The 4f electrons of Ho are held in the core, as for a trivalent atom, by pslibrary's PAW files with an added f projector that was set by agreement with VASP.", "Nothing tests how far the two crystals would react in time, or whether this interface could be grown. Other faces, endings or oxygen contents can give very different values."], "caution": "Some of these results are doubtful; see the notes after them.", "substrate": {"formula": "ZrSi2", "space_group": "Cmcm", "lattice_lengths_A": [3.682, 14.811, 3.664], "face": "(021)", "cells_in_the_ending": 1, "outer_planes_before_relaxing": "Si, Si at 0.3 Å, Zr₂ at 1.2 Å, Si at 2.0 Å", "on_the_relaxed_bare_face": "each element's outermost atom lies at a depth of 0.0 Å for Si and 1.1 Å for Zr", "bare_work_function_eV": 4.9}, "film": {"formula": "Ho", "space_group": "P6_3/mmc", "lattice_lengths_A": [3.595, 3.595, 5.544], "face": "(10-10)", "cells_in_the_ending": 1, "outer_planes_before_relaxing": "Ho, Ho at 1.0 Å", "note": "The lattice lengths are the unstrained crystal's, and the bare levels the strained film's.", "bare_work_function_eV": 3.53}, "fit": "3 cells of Ho(10-10) on 2 of ZrSi₂(021), with [1-210] along [100], in 60.8 Å² and 72 atoms; the film is strained by +2.4% and −0.6% in the plane and −0.7% along its normal", "values": {"work_of_separation_J_per_m2": 3.36, "shortest_distance_across_A": 2.79, "contact_potential_eV": -1.38}, "standard_errors": {}, "definitions": {"work_of_separation_J_per_m2": "The energy to part the interface into two relaxed slabs, with the film still strained.", "shortest_distance_across_A": "The shortest distance between an atom of the substrate and one of the film.", "contact_potential_eV": "The film's work function less the substrate's, on the bare faces that join."}, "search": ["the learned potential PET-MAD, with D3's dispersion, relaxed 32 placings, and has a work of separation of 3.43 J/m² for this one", "ZrSi₂ ends, before relaxing and in one cell of its face, in Si, Si at 0.3 Å, Zr₂ at 1.2 Å, Si at 2.0 Å", "Ho ends, before relaxing and in one cell of its face, in Ho, Ho at 1.0 Å", "the potential has no spin, and was given Y in place of Ho"], "other_endings": [], "bonding": "shortest distance across 2.79 Å (Ho–Si, the film's atom first); contacts within 1.17 times their covalent radii and 0.7 Å of both atoms' shortest: Ho–Si 26.3 per nm² at 2.79–3.46 Å, Ho–Zr 8.2 per nm² at 3.31–3.50 Å", "structure": {"cell_A": [[3.682, 0.0, 0.0], [0.0, 16.525, 0.0], [0.0, 0.0, 38.4]], "symbols": "Si Si Zr Zr Si Si Si Si Zr Zr Si Si Si Si Zr Zr Si Si Si Si Zr Zr Si Si Si Si Zr Zr Si Si Si Si Zr Zr Si Si Si Si Zr Zr Si Si Si Si Zr Zr Si Si Ho Ho Ho Ho Ho Ho Ho Ho Ho Ho Ho Ho Ho Ho Ho Ho Ho Ho Ho Ho Ho Ho Ho Ho", "substrate_atoms": 48, "positions_from_the_learned_potential_A": [[1.84, 4.93, 7.24], [1.84, 1.08, 7.72], [0.0, 6.7, 8.32], [3.68, 3.14, 8.48], [0.0, 0.39, 9.19], [1.84, 5.12, 9.57], [1.84, 2.92, 10.49], [0.0, 7.77, 10.92], [0.0, 5.05, 11.58], [3.68, 1.44, 11.85], [1.84, 6.97, 12.52], [1.84, 3.53, 12.86], [1.84, 1.34, 13.82], [3.68, 6.16, 14.16], [3.68, 3.42, 14.84], [1.84, 8.1, 15.11], [1.84, 5.37, 15.73], [1.84, 1.95, 16.18], [3.68, 8.04, 17.12], [3.68, 4.54, 17.44], [3.68, 1.74, 18.2], [1.84, 6.49, 18.23], [1.84, 3.74, 18.86], [1.84, 16.38, 19.55], [0.0, 13.19, 7.24], [0.0, 9.34, 7.72], [1.84, 14.96, 8.32], [1.84, 11.4, 8.48], [1.84, 8.65, 9.19], [0.0, 13.38, 9.57], [3.68, 11.18, 10.49], [1.84, 16.03, 10.92], [1.84, 13.32, 11.58], [1.84, 9.7, 11.85], [0.0, 15.24, 12.52], [0.0, 11.8, 12.86], [3.68, 9.6, 13.82], [1.84, 14.42, 14.16], [1.84, 11.68, 14.85], [3.68, 16.35, 15.11], [0.0, 13.62, 15.73], [3.68, 10.21, 16.19], [1.84, 16.31, 17.13], [1.84, 12.79, 17.46], [1.84, 10.01, 18.23], [0.0, 14.75, 18.21], [0.0, 11.97, 18.93], [3.68, 8.21, 19.51], [1.83, 16.15, 31.16], [3.67, 2.37, 30.08], [3.68, 16.15, 28.09], [1.84, 2.38, 27.04], [1.84, 16.06, 24.92], [0.0, 2.25, 24.07], [3.68, 16.07, 21.78], [1.84, 2.24, 21.21], [1.83, 10.64, 31.16], [3.67, 13.39, 30.08], [3.68, 10.64, 28.09], [1.84, 13.39, 27.04], [1.83, 10.74, 24.85], [3.68, 13.35, 23.8], [3.68, 10.54, 21.53], [1.84, 13.39, 20.6], [1.83, 5.13, 31.16], [3.67, 7.88, 30.08], [3.68, 5.13, 28.09], [1.84, 7.88, 27.04], [1.84, 5.15, 24.49], [3.68, 8.07, 24.18], [3.68, 5.04, 20.7], [1.84, 7.69, 21.54]], "relaxed_positions_A": [[1.84, 4.93, 7.24], [1.84, 1.08, 7.72], [0.0, 6.7, 8.32], [3.68, 3.14, 8.48], [0.0, 0.39, 9.19], [1.84, 5.12, 9.57], [1.84, 2.92, 10.49], [0.0, 7.77, 10.92], [0.0, 5.05, 11.58], [3.68, 1.44, 11.85], [1.84, 6.97, 12.52], [1.84, 3.53, 12.86], [1.84, 1.34, 13.82], [3.68, 6.16, 14.16], [3.68, 3.41, 14.85], [1.84, 8.1, 15.12], [1.84, 5.36, 15.76], [1.84, 1.94, 16.19], [3.68, 8.06, 17.15], [3.68, 4.52, 17.47], [3.68, 1.75, 18.22], [1.84, 6.51, 18.26], [1.84, 3.75, 18.93], [1.84, 16.45, 19.55], [0.0, 13.19, 7.24], [0.0, 9.34, 7.72], [1.84, 14.96, 8.32], [1.84, 11.4, 8.48], [1.84, 8.65, 9.19], [0.0, 13.38, 9.57], [3.68, 11.18, 10.49], [1.84, 16.03, 10.92], [1.84, 13.32, 11.58], [1.84, 9.7, 11.85], [0.0, 15.24, 12.52], [0.0, 11.8, 12.86], [3.68, 9.6, 13.82], [1.84, 14.42, 14.16], [1.84, 11.67, 14.85], [3.68, 16.36, 15.11], [-0.0, 13.61, 15.76], [3.68, 10.21, 16.19], [1.84, 16.32, 17.15], [1.84, 12.77, 17.49], [1.84, 10.01, 18.23], [-0.0, 14.76, 18.23], [-0.0, 11.98, 18.99], [3.68, 8.27, 19.53], [1.83, 16.15, 30.98], [3.67, 2.37, 29.9], [3.68, 16.15, 27.91], [1.84, 2.37, 26.86], [1.84, 16.06, 24.77], [-0.0, 2.25, 24.02], [3.68, 16.09, 21.74], [1.84, 2.26, 21.29], [1.83, 10.64, 30.98], [3.67, 13.39, 29.9], [3.68, 10.64, 27.91], [1.84, 13.39, 26.86], [1.84, 10.77, 24.71], [3.68, 13.35, 23.79], [3.68, 10.54, 21.53], [1.84, 13.42, 20.64], [1.83, 5.13, 30.98], [3.67, 7.88, 29.9], [3.68, 5.13, 27.91], [1.84, 7.88, 26.86], [1.84, 5.17, 24.36], [3.68, 8.14, 24.13], [3.68, 5.02, 20.73], [1.84, 7.66, 21.56]], "largest_force_eV_per_A": 0.031}, "notes_on_the_results": {"warnings": ["In the joined cell, through much of the slab of Ho, some distances between neighbours have changed by about 0.3 Å beyond any strain, so it may no longer have the structure that is named."]}, "run_times": ["structure search with the learned potential PET-MAD and D3 (72 atoms): 110 s on 16 vCPUs (AMD EPYC).", "r²SCAN+rVV10 relaxation of a slab in our DFT code, 3 runs (24 to 72 atoms): 43 to 124 s each on 16 vCPUs (AMD EPYC, Intel Xeon).", "r²SCAN+rVV10 single point of a slab in our DFT code, 3 runs (24 to 72 atoms): 20 to 152 s each on 16 vCPUs (AMD EPYC)."]}